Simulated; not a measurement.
{"formula": "SrCuSb", "space_group": "I4_1md", "property": "band gap", "method": {"name": "HSE06, without phonons or spin–orbit coupling, but for the values that name the coupling", "program": "dft", "known_error": "In our tests on 80 compounds of Cu or Ag, HSE06 missed the measured gap by 0.35 eV on average, and was usually too narrow."}, "notes": ["HSE06's band edges were sought on its k-mesh, at points where the ground state's bands lie at or near their edges, and where its own levels pointed to a narrower gap. So a place that symmetry doesn't fix is usually taken from those bands, and is only rough.", "The change that spin–orbit coupling makes to the gap is from HSE06 made self-consistent with it.", "Coordinates of k are in the reciprocal axes of the conventional cell."], "caution": "The crystal's structure or ground state is in some doubt; see the notes after the results.", "structure": {"cell": {"a": 4.479, "c": 15.462}, "sites": [["Sr", "4a", 0, 0, 0], ["Cu", "4a", 0, 0, 0.416], ["Sb", "4a", 0, 0, 0.5832]], "relaxed_in": "r²SCAN+rVV10", "starting_structure": "a calculated one from the Alexandria database"}, "values": {"band_gap_eV": 0.26, "gap_type": "indirect", "valence_top_at": "near k = (0.4, 0, 1)", "conduction_bottom_at": "zone-boundary point k = (0.5, 0.5, 0)", "least_direct_gap_eV": 0.6, "least_direct_gap_at": "near k = (0.41, 0, 1)", "band_gap_with_spin_orbit_eV": 0.23, "least_direct_gap_with_spin_orbit_eV": 0.59}, "ground_state": {"method": "r²SCAN+rVV10", "program": "dft", "energy_above_hull_meV_per_atom": 59, "band_gap_eV": 0.0, "band_gap_with_spin_orbit_eV": 0.0, "magnetic_order": "none"}, "notes_on_the_results": {"notes": ["The remaining notes are on the crystal's structure and ground state.", "The crystal lies 59 meV per atom above another structure of this formula, one from the Materials Project in space group P6_3/mmc.", "The ground state's bands, in r²SCAN+rVV10, touch or overlap only slightly, and that functional can close a real gap."]}, "run_times": {"this_property": ["HSE06 single point with band energies, 3 runs (6 atoms, 147 k-points): from 43 s (bands at 11 k-points) to 60 s (bands at 10 k-points) on 16 vCPUs (Intel Xeon), summing to 2.7 min.", "HSE06+SOC single point with band energies, 2 runs (6 atoms, 147 k-points): 8.9 min (bands at 3 k-points) and 12 min (bands at 10 k-points) on 16 vCPUs (Intel Xeon).", "Together these used 6.4 vCPU-hours."]}}